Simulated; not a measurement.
{"formula": "Fe13Si3", "space_group": "Amm2", "property": "relaxed structure and formation energy", "method": {"name": "r²SCAN", "program": "dft", "known_error": "On magnetic metals in our tests, it missed measured formation enthalpies by 0.08 eV per atom and volumes by 2% on average. Its competing phases and elements may have used any of our builds. Put on one zero, their energies agreed within 0.13 meV per atom in nine of ten, but about one magnetic run in fifty ended in another state."}, "notes": ["A learned potential took the relaxation's first steps, and DFT finished it. No distortion of lower symmetry was looked for, except any that an order of spins or orbitals brings, so the crystal may be unstable against one.", "The hull is built from a list of measured and predicted phases of these elements, in the same method. Most of those were relaxed by a learned potential and then loosely by DFT, which in a few left the potential's cell as it was.", "In our tests the cohesive energies of 22 transition metals missed by 0.4 eV per atom on average, and a compound carries its elements' errors in proportion.", "The states at the Fermi level are averaged over about 0.1 eV.", "A label such as Fe1 counts that element's sites, in the structure's order.", "The formation energy is relative to ferromagnetic bcc Fe and diamond Si.", "r²SCAN puts the magnetic metals Cr, Fe and Co too low in energy beside many of their compounds, so one that has been made can seem unstable, most of all where that element is among its competing phases. In our tests, the formation energies of CoSb, Co₂P, Zr₂Co, HfCo₂, FeGe, FeSi and Cr₃Si lay about 0.1 to 0.2 eV per atom above measured ones, but those of Pt's alloys with Cr or Fe (CrPt₃, FePt, FePt₃ and Fe₃Pt) lay about as far below.", "r²SCAN can give a metal moments that are too large, or that the real one lacks, and can choose the wrong order."], "structure": {"cell": {"a": 5.932, "b": 7.815, "c": 7.982}, "sites": [["Fe", "2a", 0, 0, 0], ["Fe", "2a", 0, 0, 0.4954], ["Fe", "2b", 0.5, 0, 0.5004], ["Fe", "4c", 0.2489, 0, 0.2538], ["Fe", "4d", 0, 0.2469, 0.7523], ["Fe", "4e", 0.5, 0.2449, 0.7528], ["Fe", "8f", 0.2504, 0.249, 0.0018], ["Si", "2b", 0.5, 0, 0.0182], ["Si", "4c", 0.243, 0, 0.7369]], "relaxed_in": "r²SCAN", "before_relaxation": {"source": "a calculated one from the Alexandria database", "space_group": "Amm2", "cell": {"a": 5.831, "b": 7.824, "c": 8.008}, "sites": [["Fe", "2a", 0, 0, 0], ["Fe", "2a", 0, 0, 0.494], ["Fe", "2b", 0.5, 0, 0.502], ["Fe", "4c", 0.2479, 0, 0.2546], ["Fe", "4d", 0, 0.2473, 0.7487], ["Fe", "4e", 0.5, 0.2444, 0.7533], ["Fe", "8f", 0.2506, 0.2472, 0.0007], ["Si", "2b", 0.5, 0, 0.0195], ["Si", "4c", 0.2412, 0, 0.7377]]}}, "values": {"formation_energy_eV_per_atom": -0.116, "energy_above_hull_meV_per_atom": 57, "cohesive_energy_eV_per_atom": 4.78, "band_gap_eV": 0.0, "states_at_fermi_level_per_eV_per_atom": 0.47, "unenhanced_sommerfeld_coefficient_mJ_per_K2_per_mol_of_atoms": 1.1, "density_g_per_cm3": 7.27, "volume_Å3_per_atom": 11.56, "magnetic_order": "ferromagnetic", "kind_of_order_is_decided_in_this_method": true, "net_moment_μB_per_formula_unit": 32.22, "dimensions_of_bonding": 3, "is_polar": true, "nearest_neighbours_Å": {"Fe–Si": 2.4, "Fe–Fe": 2.43}, "neighbours": {"Fe1 and Fe5": "10 Fe at 2.45 to 2.82 Å and 2 Si at 2.41 to 2.55 Å", "Fe2 and Fe3": "2 Si at 2.41 to 2.43 Å and 10 Fe (6 at 2.43 to 2.47 and 4 at 2.77 to 2.82 Å)", "Fe4": "1 Si at 2.40 Å and 11 Fe at 2.43 to 2.80 Å", "Fe6": "4 Si (2 at 2.45, 1 at 2.74 and 1 at 2.85 Å) and 8 Fe at 2.48 to 2.81 Å", "Fe7": "9 Fe at 2.45 to 2.80 Å and 3 Si (1 at 2.45, 1 at 2.72 and 1 at 2.87 Å)", "Si1": "10 Fe at 2.40 to 2.85 Å and 2 Si at 2.71 Å", "Si2": "11 Fe at 2.41 to 2.87 Å and 2 Si at 2.71 and 2.88 Å"}, "lowest_mixture_of_other_formulas": [{"formula": "Fe13Si2", "space_group": "C2/m", "share_of_atoms": 0.536, "formation_energy_eV_per_atom": -0.133, "structure_is_by_analogy": true}, {"formula": "Fe3Si", "space_group": "Pm-3n", "share_of_atoms": 0.464, "formation_energy_eV_per_atom": -0.217, "structure_is_from": "our own calculations"}], "energy_above_that_mixture_meV_per_atom": 57}, "notes_on_the_results": {"notes": ["Another structure of this formula, one built by analogy in space group Pm-3m, lies 40 meV per atom below the crystal. That structure has a formation energy of −0.155 eV per atom and 11.4 Å³ per atom, and is listed with 16 atoms in its primitive cell. On its own mesh of k-points, that structure's gap is zero in r²SCAN.", "The Fe₃Si in the mixture lies 15 meV per atom below a measured form, which is in space group Fm-3m (COD 9015475)."]}, "run_times": {"relaxation_and_ground_state": ["The learned potential PET-OMat, first guess at the structure, which DFT may not use (16 atoms): 9 s on 4 vCPUs (AMD EPYC).", "r²SCAN single point, 2 runs (16 atoms): 19 s (240 k-points, light settings) and 23 s (48 k-points, spin-polarised) on 4 vCPUs (AMD EPYC).", "r²SCAN single point, 50 runs (spin-polarised): from 12 s (16 atoms, 240 k-points, light settings) to 57 s (32 atoms, 120 k-points, light settings) on 16 vCPUs (AMD EPYC), summing to 21 min.", "r²SCAN relaxation, 4 runs (16 atoms, spin-polarised): from 25 s (240 k-points, 2 steps) to 1.8 min (200 k-points, 16 steps) on 16 vCPUs (AMD EPYC), summing to 3.7 min.", "r²SCAN single point with band energies (16 atoms, 500 k-points, bands at 197 k-points, spin-polarised): 72 s on 16 vCPUs (AMD EPYC).", "Together these used 7.0 vCPU-hours."]}}